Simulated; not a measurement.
{"formula": "Ca2Bi2O5", "space_group": "P2_1/c", "property": "point defect", "of": {"defect": "O vacancy", "site": ["O", "4e", 0.3104, 0.6779, 0.9396]}, "method": {"name": "r²SCAN supercell at one k-point, searched from several starting structures in PBEsol, corrected for its size, and set against HSE06's band edges", "program": "VASP 6.6.1, with our DFT code for the band edges and the permittivity, and pydefect 0.10.1 for the correction", "known_error": "Seven anion vacancies' levels were 0.6 eV from measured ones on average; formation energies were 0.5 eV off for Schottky and Frenkel pairs, nearly all in halides, and a like calculation of neutral oxygen vacancies was 0.8 eV off."}, "notes": ["The remaining notes are on the crystal's structure and ground state.", "With spin–orbit coupling a gap in r²SCAN is usually too narrow, so it needn't be nearer the real one than the gap without."], "caution": "Some of these results are doubtful; see the notes after them.", "values": {"host_band_gap_eV": 2.89, "stable_charges": [2, 0], "further_charges_may_be_stable": true, "transition_levels": [{"charges": "+2/0", "above_valence_band_eV": 1.89, "below_conduction_band_eV": 1.0}], "formation_energy_with_fermi_level_at_valence_band_top_eV": {"+2": -2.49, "0": 1.28}, "formation_energy_with_fermi_level_in_mid_gap_eV": 0.4, "growth_for_these_energies": {"favours_the_defect": "most", "chemical_potentials_from_elements_at_0_K_eV": {"O": -2.23}, "in_equilibrium_with": ["the phases into which the crystal would decompose, in its place", "elemental Bi", "solid CaO from the Materials Project", "solid CaBi₂O₄ from the Materials Project"]}, "opposite_growth": {"chemical_potentials_from_elements_at_0_K_eV": {"O": -1.1}, "in_equilibrium_with": ["the phases into which the crystal would decompose, in its place", "O₂ gas at 1000 K and 1 bar"], "adds_to_formation_energy_eV": 1.13}}, "structure": {"cell": {"a": 7.034, "b": 6.665, "c": 6.243, "beta": 104.15}, "sites": [["Ca", "4e", 0.3892, 0.0811, 0.2093], ["Bi", "4e", 0.1235, 0.6187, 0.2297], ["O", "2a", 0, 0, 0], ["O", "4e", 0.3104, 0.6779, 0.9396], ["O", "4e", 0.3339, 0.1041, 0.8197]], "relaxed_in": "r²SCAN", "starting_structure": "a guess, made by putting other elements into another crystal's structure, and relaxing or resizing it with learned potentials"}, "ground_state": {"method": "r²SCAN", "program": "our DFT code", "energy_above_hull_meV_per_atom": 51, "magnetic_order": "none"}, "notes_on_the_results": {"notes": ["By its imaginary polar vibration the perfect crystal would distort at 0 K, and these numbers are for the undistorted form.", "Charges from +2 to 0 were calculated, in a supercell of 72 atoms whose images lie 10.6 Å apart. There, at one mean-value k-point, away from Γ, VASP relaxed nine defect structures with PBEsol, and then, with r²SCAN, the best at each charge that the defect held. A relaxation stops, often at its first step in the second functional, once it is predicted to gain under 4 meV more in the first or 8 meV in the second, and that gain is counted. One that runs out of steps may have up to 50 meV left. The size correction (after Kumagai and Oba) uses a static permittivity taken as 28 to over 200 by axis. In our DFT code's perturbation theory with r²SCAN a polar vibration is imaginary, at 42i cm⁻¹, so the crystal has no static permittivity of its own, and that vibration is taken as real and very soft. Of three sites it is on the one that is lowest at a charge of +2, by 0.04 and 0.94 eV in PBEsol. Its other charges were started only there, and on another site its levels may differ.", "Aligned by the mean electrostatic potential, HSE06's valence-band top lies 0.41 eV below r²SCAN's, and its conduction-band bottom 0.15 eV above r²SCAN's, whose gap is 2.33 eV with the supercell's settings. These values leave out spin–orbit coupling, which narrows the ground state's gap by 0.15 eV. Unless it is said below, a deep level stays put while those edges move, so its depth changes by that edge's shift.", "The level (+2/0) takes more than one electron at once, but there the charge +1 lies 0.08 eV higher with its electron self-trapped (and its self-interaction taken out), so near that a negative U isn't shown.", "At a charge of +2, one O atom nearby moves 3.2 Å, into the empty site (so that the vacancy is then on that atom's site), and then has 2 Bi at 2.12 to 2.51 Å and 2 Ca at 2.36 to 2.78 Å. At a charge of 0, its 2 nearest Bi (at first 2.11 to 2.52 Å away) move about 0.05 Å inwards, and its nearest Ca (at first 2.40 Å away) moves about 0.25 Å outwards.", "These energies put the crystal 51 meV per atom above its competing phases of other formulas, so it is taken as level with them, which narrows the chemical potentials' range or fixes them.", "The following capture's numbers are only for information, and aren't settled, since one of its two states is never stable. At a charge of +1 the defect can capture a hole from the valence-band top, which frees 1.96 eV. The atoms then move, by 4.8 amu^½ Å in mass-weighted distance, and give 1.11 eV to phonons, so the emission peaks at 0.86 eV. Of that relaxation, 0.34 eV is the correction for the cell's size, mostly for the ions' polarisation beyond it. The motion and its forces are only those within the cell. By the forces that set off that motion, the phonons' mean energy is 33 meV, and so the Huang–Rhys factor is 33. That makes the band 0.45 eV wide at half its height in the cold, and 0.60 eV at 300 K. The two states' parabolas cross 0.17 eV up, which is the classical barrier to capture without light. Any error in HSE06's gap passes into these energies. This capture is at the level (+2/+1), 1.96 eV above the valence-band top and 0.93 eV below the conduction-band bottom. That isn't among the levels above, since the state at a charge of +1 misses being stable by 0.08 eV where it comes nearest. In that state the electron traps itself. 44% of its orbital is on one Bi, with 10% on one O nearby. The Bi's 4 bonds to O, of 2.10 to 2.55 Å, lengthen by between 0.00 and 0.49 Å. The Bi moves 0.31 Å relative to those neighbours.", "No run was made at a negative charge, since the search stops where PBEsol shows no level of the defect's own for more electrons, so such a state isn't ruled out.", "With the Fermi level at the valence-band top, the formation energy is −0.53 eV at a charge of +1. By these runs that charge is never stable.", "O₂ is taken as no richer than at 1000 K and 1 bar, and all else is at 0 K. With the Fermi level less than 1.25 eV above the valence-band top its energy is below zero, so it would form until it had pushed the Fermi level back. No growth is in equilibrium with so unstable a crystal. Its own atoms' chemical potentials are on average 0.05 eV higher than those that are used, and one element's may be many times that, which would shift the formation energies, but not the levels.", "At a charge of +2 the vacancy has moved from the site that is named to a neighbouring one, which may be of another kind. Only the nearest neighbours are listed, so longer bonds may be left out. In such a compound of Bi, HSE06's gap may be too wide as well as too narrow, and the levels' depths err with it. The edges' error also passes into the formation energies of charged states, and of those with a shallow or localised carrier.", "The remaining notes are on the crystal's structure and ground state.", "Another structure of this formula, one from the Materials Project in space group P-1, lies 44 meV per atom below the crystal.", "Without spin–orbit coupling, a wide gap in r²SCAN of an oxide of Bi is typically within about 10% of the measured edge of absorption."]}, "run_times": {"this_property": ["Our DFT code, r²SCAN single point (18 atoms, 36 k-points): 10 s on 4 vCPUs (Intel Xeon).", "Our DFT code, HSE06 single point (18 atoms, 36 k-points): 81 s on 16 vCPUs (AMD EPYC).", "Our DFT code, r²SCAN single point with band energies (18 atoms, 80 k-points, bands at 4 k-points): 19 s on 4 vCPUs (Intel Xeon).", "Our DFT code, r²SCAN DFPT Γ-point phonons, permittivity and Born charges with their ground state (18 atoms, 60 k-points, further k-points of its own for the field's response): 74 s on 16 vCPUs (AMD EPYC).", "pydefect, finite-size charge corrections, 15 runs: 2 to 7 s each on 4 vCPUs (AMD EPYC), summing to 58 s.", "Its runs, timed or not, include those on the perfect crystal, and any on an element, but not those behind its hull of competing phases."]}}